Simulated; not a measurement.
{"material": "amorphous Si₃₈Te₃₇Se₂₅", "family": "selector and phase-change alloys", "design": {"base": "Te", "second": "Se", "second_percent": 25, "third": "Si", "third_percent": 38, "fourth": null, "fourth_percent": 0}, "nominal_atomic_percent": {"Se": 25.0, "Si": 38.0, "Te": 37.0}, "method": "A learned potential (a NEP) cooled 6 melts of about 100 atoms (starting temperature 1200 K) at 0.7 K/ps, under 0.3 GPa, and another, PET-MAD, annealed them. r²SCAN+rVV10 then relaxed each glass's atoms and volume at 0 K. The melts were cooled under a load, which was chosen to bring six trial glasses near their measured densities. So fast a quench leaves more disorder than a real glass has, and the composition may really crystallise or unmix. VASP then calculated the cells in r²SCAN+rVV10 at one k-point, without spin. A cell counts as relaxed if no force is over 0.15 eV/Å. A learned potential proposes how the ions follow a strain or a field, and directions in which it slides are pinned. That can leave one cell's modulus a fifth too high. The moduli are Voigt's averages, an upper bound. Neighbours are counted within 0.4 Å of the sum of their covalent radii but not across four-membered rings, and their means are over the atoms. The mean bond length averages each kind of bond's median. The formation energy is from the elements' crystals and molecules, whose runs had their own cutoff and k-meshes, with no correction. The electrons' responses are plain r²SCAN's. The spectrum is of independent electrons on a finer mesh, with the empty bands raised by HSE06's shift. Tauc's line is fitted where α is 100,000 to 400,000 per cm. The index is at 1550 nm, from that spectrum alone. The index leaves out the defects' absorption, below the Tauc gap or under 0.25 eV in r²SCAN. A nearly gapless cell's index can be a fifth from the others'.", "check_against_measurements": {"summary": "Against measurements on chalcogenide films and glasses, this method's mean error, and its root-mean-square error in a change, were: density 3% low and 4% (32 cases, and 1 with no value); Young's modulus 14% low and 20% (32 cases); index 7% high and 11% (18 cases); dielectric constant κ 4% high and 24% (8 cases, and 2 with no value); Tauc gap 22% low and 29% (27 cases). Over amorphous materials of all sorts, they were 1% high and 2% for 50 bond lengths, and 1% high and 13% for 53 coordination numbers. Between like materials the Tauc gap did no better than predicting no change. There were too few cases to judge dielectric constant κ. No formation energy or thermal conductivity was compared.", "properties": {"density": {"bar": "met", "least_change_taken_as_resolved": "10%"}, "Young's modulus": {"bar": "missed, with an error in a change of 20%, against a bar of 13% and 44% for predicting no change", "least_change_taken_as_resolved": "22%"}, "refractive index": {"bar": "missed, with an error in a change of 11%, against a bar of 3.5% and 22% for predicting no change", "least_change_taken_as_resolved": "13%"}, "mean bond length": {"bar": "missed, with an error in a change of 2.7% among films, against a bar of 2% and 22% for predicting no change", "least_change_taken_as_resolved": "4%"}, "mean coordination number": {"bar": "missed, with an error in a change of 13% (15% among films), against a bar of 10% and 69% for predicting no change", "least_change_taken_as_resolved": "17%"}}, "failed": {"Tauc gap, between like materials": "an error in a change of 29%, against a bar of 9% and 24% for predicting no change"}}, "remarks": ["Tauc's line is fitted to the cells' mean r²SCAN spectrum of independent electrons, raised by that much, where α is 100,000 to 400,000 cm⁻¹."], "density_g_per_cm3": {"mean": 3.799, "standard_error": 0.035, "cells": 6}, "youngs_modulus_gpa": {"mean": 16.75, "standard_error": 1.02, "cells": 6}, "refractive_index": {"mean": 2.568, "standard_error": 0.036, "cells": 4}, "static_dielectric_constant": {"mean": 7.936, "standard_error": 0.105, "cells": 3}, "tauc_gap_ev": {"mean": 1.62, "standard_error": 0.044, "cells": 4}, "mean_coordination": {"mean": 2.777, "standard_error": 0.006, "cells": 6}, "mean_bond_length_angstrom": {"mean": 2.432, "standard_error": 0.002, "cells": 6}, "formation_energy_ev_per_atom": {"mean": -0.13, "standard_error": 0.005, "cells": 6}, "reuss_lower_bound_on_youngs_modulus_gpa": 13.725, "neighbours": {"Se": {"Si": {"number": 1.987, "median_distance_angstrom": 2.297}}, "Si": {"Se": {"number": 1.307, "median_distance_angstrom": 2.297}, "Si": {"number": 0.833, "median_distance_angstrom": 2.357}, "Te": {"number": 1.86, "median_distance_angstrom": 2.53}}, "Te": {"Si": {"number": 1.91, "median_distance_angstrom": 2.53}, "Te": {"number": 0.135, "median_distance_angstrom": 2.802}}}, "spectrum": {"note": "Near and below the gap it includes the defect states that so fast a quench leaves.", "photon_energy_ev": [0.6, 1.1, 1.6, 2.1, 2.6, 3.1, 3.6, 4.1, 4.6], "epsilon_2": [0.0, 0.001, 0.57, 1.445, 2.87, 4.481, 5.831, 6.814, 8.042]}, "notes_on_the_results": {"remarks": ["Cell 3 gave no response to a field. Its ε∞ was very uneven or far too large, as a level in the gap can make it, and is left out.", "HSE06's highest filled and lowest empty levels at Γ, which may be a defect's, lie 1.78, 1.17, 1.21, 1.37 eV apart in the cells. It puts the six levels on each side of the gap 0.46 eV further apart, on average, than r²SCAN does.", "The cells' own indices are 2.524, 2.505, 2.665, 2.575, and those cells' mean density is 3.830 g/cm³."]}, "run_times": ["melt and quench on a learned NEP in LAMMPS, and an anneal on PET-MAD-S 1.6, 6 runs (100 atoms): 697 to 764 s each on 4 vCPUs (AMD EPYC).", "r²SCAN+rVV10 relaxation in VASP, 6 runs (100 atoms): 207 to 1,404 s each on 16 vCPUs (AMD EPYC, Intel Xeon).", "r²SCAN response to a field in VASP, 4 runs (100 atoms): 1,124 to 1,487 s each on 16 vCPUs (Intel Xeon).", "r²SCAN+rVV10 force constants in VASP, 4 runs (100 atoms): 424 to 821 s each on 16 vCPUs (AMD EPYC).", "r²SCAN+rVV10 elastic constants in VASP, 6 runs (100 atoms): 820 to 1,220 s each on 16 vCPUs (AMD EPYC, Intel Xeon).", "HSE06 levels in VASP, 4 runs (100 atoms): 105 to 187 s each on 16 vCPUs (AMD EPYC, Intel Xeon).", "r²SCAN optical spectrum in VASP, 4 runs (100 atoms): 370 to 705 s each on 16 vCPUs (AMD EPYC)."]}